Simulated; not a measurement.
{"formula": "Rb3La3NpS8", "space_group": "R-3m", "property": "magnetic ground state among collinear orders", "method": {"name": "r²SCAN+rVV10", "program": "dft", "known_error": "On compounds of Ce, Yb and the actinides in our tests, it told rightly whether a magnet has a net moment or is an antiferromagnet in 29 of 41, and gave moments to 30 of 43 that have no magnetic order."}, "notes": ["The moments are spins alone, and a site's is that within a sphere whose radius is about 0.4 of its atom's shortest bond.", "The values with spin–orbit coupling rest on a further run, with no atom moved and the spins started along c. All the others leave it out. A small change in an actinide's spin doesn't show that the coupling matters little.", "A partly filled 5f shell has several states in r²SCAN, and a calculation can end in one that is up to 0.1 eV per atom above the lowest, with another gap and another ranking of the magnetic orders.", "The moments on neptunium are the spins alone, without the orbital moment, which opposes the spin and is usually as large or larger. The real moments on neptunium, and their order, may be quite different, or they may vanish.", "r²SCAN puts the filled 5f levels of neptunium too high and the empty ones too low, so the real gap may be much wider than r²SCAN's."], "caution": "Some of these results are doubtful; see the notes after them.", "values": {"magnetic_order": "antiferromagnetic", "kind_of_order_is_decided_in_this_method": true, "net_moment_μB_per_formula_unit": 0.0, "site_moments_μB": {"Np": [2.93, -2.93]}, "with_spin_orbit": {"sizes_of_spin_moments_μB": {"Np": 2.79}}, "without_it_on_the_same_k_points": {"sizes_of_spin_moments_μB": {"Np": 2.93}}, "list_of_orders": [{"order": "the ground state's order (spins opposed in 2/3 of the Np–Np pairs at 8.45 Å and 2/3 at 9.11 Å)", "energy_meV_per_magnetic_atom": -0.6}, {"order": "spins opposed in 2/3 of the Np–Np pairs at 8.45 Å and 1/3 at 9.11 Å", "energy_meV_per_magnetic_atom": -0.5}, {"order": "parallel spins", "energy_meV_per_magnetic_atom": 0}, {"order": "spins opposed in none of the Np–Np pairs at 8.45 Å and all at 9.11 Å", "energy_meV_per_magnetic_atom": 0.1}]}, "structure": {"cell": {"a": 8.448, "c": 23.091}, "sites": [["Rb", "9d", 0.5, 0, 0.5], ["La", "9e", 0.5, 0, 0], ["Np", "3a", 0, 0, 0], ["S", "6c", 0, 0, 0.2667], ["S", "18h", 0.1569, 0.8431, 0.0636]], "relaxed_in": "r²SCAN+rVV10", "starting_structure": "a calculated one from the Alexandria database"}, "ground_state": {"method": "r²SCAN+rVV10", "program": "dft", "energy_above_hull_meV_per_atom": 42}, "notes_on_the_results": {"notes": ["By their coarse meshes of k-points, the list's energies can be several meV off.", "Spins are opposed in 2/3 of the Np–Np pairs at 8.45 Å and in 2/3 at 9.11 Å. The spins form alternating (012) layers, 6.2 Å apart. With its spins parallel, the net moment is 3.00 μB per formula unit, which counts the spin outside the spheres too. The spins lie 8.4 Å or more apart and hardly couple, so they would be paramagnetic at all but the lowest temperatures.", "This is the lowest state found from five collinear starts. The list's distances and energies, per Np, are from rougher runs with fewer k-points, on the structure relaxed from parallel spins. With the full k-points, and relaxed only where that promised a gain, this state lies 0.5 meV per Np below parallel spins. Relaxing this order promised next to no gain, so its structure is the one to which the parallel start relaxed. The list leaves out the state without moments, which lies at +2029."]}}